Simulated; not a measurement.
{"material": "LaPt₅ on SiGe(110)", "family": "metallic compounds on silicon and germanium", "design": {"semiconductor": "SiGe", "face": "(110)", "contact": "LaPt5"}, "name": "LaPt₅ on SiGe(110)", "semiconductor": "SiGe", "semiconductor_face": "(110)", "contact": "LaPt5", "contact_structure": "relaxed from COD 1523073", "contact_space_group": "P6/mmm", "spin": "none, so any magnetic order is left out", "terminating_element": null, "segregated_element": null, "method": "Periodic cells of alternating semiconductor and contact, each with two interfaces and its own orientation of the contact, which takes the strain. The learned potential PET-MAD chose each cell's endings and arrangement. Our DFT code then relaxed all but the semiconductor's middle in r²SCAN (PAW, 480 eV). A barrier joins r²SCAN's Fermi level to the bulk's HSE06 band edges through the electrostatic potential in that middle, with spin–orbit coupling in the valence edge. It and the interface energy are means of the cell's two interfaces. The interface energy is against the bulk semiconductor and the strained contact, whose strain energy is the learned potential's, at the chemical potentials given, which are in the middle of any range that is left free, and against the pure element for any added atoms. That with no reservoir has each cell at the potentials that favour it least, of those that the two crystals allow. A relaxation has settled once its forces are under 0.12 eV/Å and the next step promises under 0.03 eV, or once they are under 0.35 eV/Å and two steps have gained under 0.03 eV.", "check_against_measurements": {"summary": "This method failed its comparison with measurements on such contacts. Against published barriers of 12 compound contacts on Si and Ge, half of them sputtered nitrides and most with one reading, it was 0.30 eV off (root mean square). The difference between two contacts was 0.36 eV off, which is worse than the 0.26 eV of predicting none, and had the right sign in only 7 of 18 pairs that differ by 0.2 eV or more. Three of the nitrides, including the worst miss, had an amorphous layer at the interface, which the calculation lacks, but it fails without them too. SiGe and interface energies are unchecked. So these values are this method's, and aren't known to be a real contact's.", "properties": {}}, "notes": ["every interface is clean and at 0 K; the search lets the outer 3 to 4 Å of each crystal mix, which for a reactive metal can take up most or all of the contact, as that may be only 11 Å thick", "the search is short and can miss the lowest arrangement, and the barriers have no image lowering or band bending", "the k-mesh is shifted to leave out the zone's centre, so states at a band's very edge aren't sampled; a negative barrier means that the Fermi level lies in the band, and its size is rough", "VASP supplied the band edges' small steps from the k-mesh to the true extrema, and the spin–orbit shift", "SiGe is an ordered crystal, which stands for the alloy with equal parts"], "caution": "Some of these results are doubtful; see the notes after them.", "electron_barrier_eV": 0.77, "hole_barrier_eV": 0.27, "hse06_band_gap_eV": 1.03, "interface_energy_J_per_m2": -0.23, "interface_energy_with_no_reservoir_J_per_m2": 0.04, "values_are": "means over the cells", "cells_without_a_result": 0, "barrier_standard_error_eV": 0.1, "barrier_standard_error_is": "from the 0.14 eV by which such a contact's cells usually scatter", "chemical_potentials_against_the_elements_eV": {"Si": 0.01, "Ge": 0.01, "La": -2.53, "Pt": -0.5}, "cells": [{"contact_face": "(20-21)", "contact_strains_percent": [2.2, -1.6], "area_angstrom2": 108.7, "formula": "Ge65La13Pt68Si63", "electron_barrier_eV": 0.75, "hole_barrier_eV": 0.29, "interface_energy_J_per_m2": -0.22, "rough_electron_barriers_at_the_semiconductors_upper_and_lower_faces_from_the_field_in_its_middle_eV": [0.89, 0.6], "depth_of_the_deepest_atom_whose_bonding_differs_from_the_bulks_angstrom": 6.0, "k_mesh": [6, 2, 1], "largest_force_eV_per_angstrom": 0.118, "relaxation_settled": true, "thickest_mixed_layer_angstrom": 6.7, "contact_atoms": 81, "contact_atoms_over_3.6_angstrom_from_the_semiconductors": 22, "structure_from_the_learned_potential": {"lattice_angstrom": [[0.0, 5.545, 0.0], [-19.603, 0.0, 0.0], [9.845, -1.531, 38.23]], "species": ["La", "La", "Si", "Pt", "Pt", "Si", "Si", "Pt", "Ge", "Ge", "Pt", "Pt", "La", "Pt", "Si", "Ge", "Pt", "Pt", "Pt", "Si", "Pt", "Pt", "La", "Ge", "Si", "Ge", "Si", "Ge", "Pt", "Ge", "Ge", "Pt", "Si", "Pt", "Pt", "Ge", "Pt", "Ge", "Si", "Si", "Pt", "Ge", "Pt", "Si", "Si", "Ge", "Ge", "Ge", "Si", "Si", "Ge", "Si", "Si", "Si", "Si", "Si", "Ge", "Ge", "Ge", "Ge", "Ge", "Si", "Si", "Si", "Si", "Si", "Ge", "Ge", "Ge", "Ge", "Ge", "Si", "Si", "Si", "Si", "Si", "Ge", "Ge", "Ge", "Ge", "Ge", "Si", "Si", "Si", "Si", "Si", "Ge", "Ge", "Ge", "Ge", "Ge", "Si", "Si", "Si", "Si", "Si", "Ge", "Ge", "Ge", "Ge", "Ge", "Si", "Si", "Si", "Si", "Si", "Ge", "Ge", "Ge", "Ge", "Ge", "Si", "Si", "Si", "Si", "Si", "Ge", "Ge", "Ge", "Ge", "Ge", "Ge", "Ge", "Ge", "Si", "Ge", "Si", "Ge", "Si", "Si", "Si", "Pt", "Pt", "Ge", "Si", "Si", "Ge", "La", "Pt", "Pt", "Ge", "Ge", "Ge", "Ge", "Ge", "Ge", "Si", "Pt", "Si", "Pt", "Pt", "Pt", "Pt", "Pt", "Si", "Si", "Pt", "Ge", "Si", "Ge", "Pt", "Si", "Si", "La", "La", "Pt", "Pt", "Pt", "Pt", "Pt", "Pt", "Pt", "Pt", "La", "La", "Pt", "Pt", "Pt", "Pt", "Pt", "Pt", "Pt", "Pt", "Pt", "Pt", "La", "La", "Pt", "Pt", "Pt", "Pt", "Pt", "Pt", "Pt", "Pt", "Pt", "Pt", "La", "La", "Pt", "Pt", "Pt", "Pt", "Pt", "Pt", "Pt", "Pt", "Pt", "Pt"], "cartesian_positions_angstrom": [[-12.532, 2.054, -15.91], [-2.504, 4.948, -15.709], [-4.657, 2.016, -14.837], [-9.802, 1.225, -15.0], [-7.114, 2.043, -14.655], [-19.244, 3.143, -14.884], [-14.713, 4.848, -14.83], [-19.528, 0.618, -14.692], [-16.193, 2.268, -14.517], [-11.096, 4.783, -14.249], [-17.27, 4.503, -14.338], [-9.018, 3.728, -13.613], [-6.116, 4.824, -13.594], [-13.124, 4.85, -13.087], [-8.734, 1.432, -12.941], [-1.379, 1.641, -12.953], [-0.201, 4.141, -12.883], [-3.836, 1.424, -12.746], [-15.455, 0.699, -12.872], [-17.539, -0.158, -12.097], [-10.409, 0.159, -11.747], [-6.637, 1.898, -11.802], [-12.88, 2.175, -11.799], [-4.562, 3.186, -11.249], [-8.408, 3.523, -11.335], [-18.358, 2.795, -11.4], [-1.463, 4.25, -10.864], [-15.919, 2.553, -11.228], [0.06, 0.664, -11.069], [-8.117, 0.225, -10.507], [-10.276, 2.345, -10.291], [-14.521, 4.518, -10.558], [-12.176, 5.074, -10.183], [-3.601, -0.358, -10.274], [-17.453, 4.656, -9.684], [-5.42, 1.208, -9.714], [-0.091, 2.87, -9.269], [-16.032, 1.078, -9.242], [-1.754, 0.904, -9.366], [-13.751, 3.263, -8.569], [-13.574, 0.974, -8.691], [-19.644, -0.478, -8.247], [-7.536, 0.959, -8.278], [-17.581, 2.501, -8.04], [-9.709, 2.644, -7.949], [-7.777, 4.072, -7.831], [-11.665, 4.257, -7.907], [-3.779, 4.167, -7.99], [-5.758, 2.764, -7.831], [-1.952, 2.634, -7.795], [-15.823, 4.177, -7.727], [-11.804, 0.007, -5.893], [-7.852, -0.008, -5.885], [-3.881, -0.048, -5.935], [0.042, 0.027, -5.874], [-15.702, 0.064, -5.822], [-13.736, 1.407, -6.056], [-9.84, 1.367, -5.877], [-5.829, 1.356, -5.867], [-1.933, 1.356, -5.803], [-17.658, 1.442, -5.862], [-9.802, 2.772, -3.921], [-5.881, 2.772, -3.921], [-1.96, 2.772, -3.921], [-17.643, 2.772, -3.921], [-13.722, 2.772, -3.921], [-11.762, 4.158, -3.921], [-7.841, 4.158, -3.921], [-3.921, 4.158, -3.921], [0.0, 4.158, -3.921], [-15.682, 4.158, -3.921], [-7.841, 0.0, -1.96], [-3.921, 0.0, -1.96], [0.0, 0.0, -1.96], [-15.682, 0.0, -1.96], [-11.762, 0.0, -1.96], [-9.802, 1.386, -1.96], [-5.881, 1.386, -1.96], [-1.96, 1.386, -1.96], [-17.643, 1.386, -1.96], [-13.722, 1.386, -1.96], [-5.881, 2.772, 0.0], [-1.96, 2.772, 0.0], [-17.643, 2.772, 0.0], [-13.722, 2.772, 0.0], [-9.802, 2.772, 0.0], [-7.841, 4.158, 0.0], [-3.921, 4.158, 0.0], [0.0, 4.158, 0.0], [-15.682, 4.158, 0.0], [-11.762, 4.158, 0.0], [-3.921, 0.0, 1.96], [0.0, 0.0, 1.96], [-15.682, 0.0, 1.96], [-11.762, 0.0, 1.96], [-7.841, 0.0, 1.96], [-5.881, 1.386, 1.96], [-1.96, 1.386, 1.96], [-17.643, 1.386, 1.96], [-13.722, 1.386, 1.96], [-9.802, 1.386, 1.96], [-1.96, 2.772, 3.921], [-17.643, 2.772, 3.921], [-13.722, 2.772, 3.921], [-9.802, 2.772, 3.921], [-5.881, 2.772, 3.921], [-3.921, 4.158, 3.921], [0.0, 4.158, 3.921], [-15.682, 4.158, 3.921], [-11.762, 4.158, 3.921], [-7.841, 4.158, 3.921], [-0.005, -0.136, 5.983], [-15.683, 0.012, 5.824], [-11.756, 0.064, 5.916], [-7.882, 0.037, 5.842], [-3.893, 0.018, 5.864], [-1.933, 1.387, 6.017], [-17.664, 1.293, 5.794], [-13.736, 1.454, 5.898], [-9.799, 1.479, 5.973], [-5.877, 1.347, 5.854], [-7.754, 4.341, 7.836], [-15.832, 4.259, 7.807], [-3.891, 4.186, 7.817], [-13.768, 3.02, 7.766], [0.093, 3.81, 7.893], [-17.46, 2.432, 7.852], [-11.731, 4.27, 7.929], [-9.792, 2.79, 8.1], [-5.932, 2.831, 7.755], [-2.042, 2.669, 8.178], [-6.513, 0.773, 8.97], [-16.606, 0.649, 9.222], [-14.249, 1.406, 9.402], [-4.297, 0.173, 9.707], [-18.641, 5.144, 9.652], [-12.179, 0.322, 9.942], [-9.297, 4.953, 10.419], [-10.327, 2.103, 10.321], [-2.817, 1.919, 10.305], [-5.212, 2.742, 10.191], [-0.897, 0.513, 10.742], [-16.62, 2.1, 11.138], [-6.61, 0.562, 11.424], [-18.379, 3.77, 11.639], [-2.163, 4.063, 11.604], [-8.493, 2.265, 11.872], [-14.253, 1.817, 11.9], [-12.058, 2.779, 11.88], [-4.226, 5.438, 12.135], [-6.653, 3.667, 12.004], [-16.397, 5.45, 12.3], [-12.262, 5.126, 12.373], [-0.587, 2.158, 12.625], [-14.364, 4.042, 12.619], [-18.536, 0.526, 13.176], [-10.383, 1.726, 13.286], [-9.898, 4.785, 13.439], [-2.545, 1.001, 13.576], [-4.911, 3.475, 13.659], [-0.858, 4.769, 13.687], [-14.703, 0.665, 13.883], [-11.66, 3.037, 14.996], [-7.072, 0.724, 14.512], [-17.035, 3.235, 14.666], [-13.595, 4.428, 14.982], [-3.552, 4.92, 15.042], [-3.799, 2.047, 15.272], [-9.308, 3.395, 15.348], [-18.702, 0.497, 15.44], [-13.556, 1.679, 15.662], [-15.98, 0.445, 15.815], [-6.223, 3.475, 15.711], [-1.11, 3.26, 16.43], [-10.853, 0.438, 16.56], [-15.269, 3.357, 17.132], [-5.477, 0.522, 16.959], [-17.602, 4.652, 17.517], [-7.807, 1.968, 17.3], [-2.85, 0.545, 17.368], [-12.611, 3.476, 17.407], [-17.586, 1.898, 17.48], [-7.892, 4.776, 17.305], [-0.252, 0.495, 17.854], [-10.022, 3.29, 17.942], [-4.777, 3.3, 18.424], [-14.61, 0.573, 18.553], [-19.188, 3.268, 19.186], [-9.365, 0.594, 19.154], [-1.876, 4.616, 19.466], [-11.702, 1.954, 19.504], [-6.741, 0.541, 19.404], [-16.551, 3.26, 19.604], [-1.836, 1.856, 19.543], [-11.619, 4.725, 19.618], [-4.144, 0.514, 19.739], [-13.919, 3.369, 19.892], [-8.475, 3.3, 20.442], [-18.328, 0.554, 20.548], [-3.402, 3.283, 21.276], [-13.169, 0.586, 21.372], [-5.654, 4.637, 21.572], [-15.42, 2.007, 21.779], [-10.589, 0.803, 21.589], [-0.768, 3.199, 21.615], [-5.626, 1.847, 21.625], [-15.438, 4.674, 21.711], [-7.948, 0.402, 21.88], [-17.758, 3.325, 22.12]]}, "structure_relaxed_in_r2scan": {"lattice_angstrom": [[0.0, 5.545, 0.0], [-19.603, 0.0, 0.0], [10.135, -1.484, 38.235]], "species": ["La", "La", "Si", "Pt", "Pt", "Si", "Si", "Pt", "Ge", "Ge", "Pt", "Pt", "La", "Pt", "Si", "Ge", "Pt", "Pt", "Pt", "Si", "Pt", "Pt", "La", "Ge", "Si", "Ge", "Si", "Ge", "Pt", "Ge", "Ge", "Pt", "Si", "Pt", "Pt", "Ge", "Pt", "Ge", "Si", "Si", "Pt", "Ge", "Pt", "Si", "Si", "Ge", "Ge", "Ge", "Si", "Si", "Ge", "Si", "Si", "Si", "Si", "Si", "Ge", "Ge", "Ge", "Ge", "Ge", "Si", "Si", "Si", "Si", "Si", "Ge", "Ge", "Ge", "Ge", "Ge", "Si", "Si", "Si", "Si", "Si", "Ge", "Ge", "Ge", "Ge", "Ge", "Si", "Si", "Si", "Si", "Si", "Ge", "Ge", "Ge", "Ge", "Ge", "Si", "Si", "Si", "Si", "Si", "Ge", "Ge", "Ge", "Ge", "Ge", "Si", "Si", "Si", "Si", "Si", "Ge", "Ge", "Ge", "Ge", "Ge", "Si", "Si", "Si", "Si", "Si", "Ge", "Ge", "Ge", "Ge", "Ge", "Ge", "Ge", "Ge", "Si", "Ge", "Si", "Ge", "Si", "Si", "Si", "Pt", "Pt", "Ge", "Si", "Si", "Ge", "La", "Pt", "Pt", "Ge", "Ge", "Ge", "Ge", "Ge", "Ge", "Si", "Pt", "Si", "Pt", "Pt", "Pt", "Pt", "Pt", "Si", "Si", "Pt", "Ge", "Si", "Ge", "Pt", "Si", "Si", "La", "La", "Pt", "Pt", "Pt", "Pt", "Pt", "Pt", "Pt", "Pt", "La", "La", "Pt", "Pt", "Pt", "Pt", "Pt", "Pt", "Pt", "Pt", "Pt", "Pt", "La", "La", "Pt", "Pt", "Pt", "Pt", "Pt", "Pt", "Pt", "Pt", "Pt", "Pt", "La", "La", "Pt", "Pt", "Pt", "Pt", "Pt", "Pt", "Pt", "Pt", "Pt", "Pt"], "cartesian_positions_angstrom": [[-12.636, 2.05, -16.019], [-2.739, 4.851, -15.864], [-4.792, 1.866, -14.914], [-9.914, 1.155, -14.977], [-7.188, 1.935, -14.616], [-19.399, 3.468, -15.1], [-14.755, 4.901, -14.936], [-19.725, 0.357, -14.913], [-16.38, 2.277, -14.582], [-11.16, 4.644, -14.407], [-17.245, 4.602, -14.42], [-9.142, 3.56, -13.661], [-6.23, 4.713, -13.592], [-13.16, 4.972, -13.234], [-8.802, 1.286, -12.912], [-1.369, 1.562, -13.052], [-0.184, 3.942, -12.886], [-3.836, 1.44, -12.871], [-15.449, 0.813, -12.962], [-17.524, -0.152, -12.197], [-10.405, -0.167, -11.829], [-6.707, 1.87, -11.793], [-12.488, 2.344, -11.974], [-4.463, 3.2, -11.389], [-8.611, 3.384, -11.357], [-18.322, 2.565, -11.504], [-1.483, 4.184, -10.869], [-15.646, 2.42, -11.104], [0.025, 0.512, -11.108], [-7.961, 0.016, -10.556], [-10.169, 1.909, -10.094], [-14.268, 4.429, -10.564], [-12.077, 5.234, -10.134], [-3.59, -0.343, -10.278], [-17.168, 4.343, -10.097], [-5.378, 1.264, -9.784], [-0.074, 2.815, -9.334], [-16.157, 0.901, -9.179], [-1.659, 0.847, -9.308], [-13.761, 3.263, -8.512], [-13.664, 0.989, -8.742], [-20.214, -0.818, -7.905], [-8.823, 0.693, -8.422], [-17.648, 2.452, -8.079], [-9.761, 2.779, -7.682], [-7.803, 4.082, -7.763], [-11.654, 4.248, -7.923], [-3.911, 4.178, -8.016], [-5.828, 2.743, -7.914], [-2.023, 2.702, -7.79], [-15.881, 4.136, -7.765], [-11.796, -0.036, -5.888], [-7.769, 0.016, -5.874], [-3.894, -0.027, -5.947], [0.041, 0.056, -5.812], [-15.728, 0.029, -5.846], [-13.735, 1.352, -6.074], [-9.832, 1.3, -5.806], [-5.82, 1.414, -5.891], [-1.949, 1.385, -5.81], [-17.647, 1.461, -5.877], [-9.802, 2.772, -3.921], [-5.881, 2.772, -3.921], [-1.96, 2.772, -3.921], [-17.643, 2.772, -3.921], [-13.722, 2.772, -3.921], [-11.762, 4.158, -3.921], [-7.841, 4.158, -3.921], [-3.921, 4.158, -3.921], [0.0, 4.158, -3.921], [-15.682, 4.158, -3.921], [-7.841, 0.0, -1.96], [-3.921, 0.0, -1.96], [0.0, 0.0, -1.96], [-15.682, 0.0, -1.96], [-11.762, 0.0, -1.96], [-9.802, 1.386, -1.96], [-5.881, 1.386, -1.96], [-1.96, 1.386, -1.96], [-17.643, 1.386, -1.96], [-13.722, 1.386, -1.96], [-5.881, 2.772, 0.0], [-1.96, 2.772, 0.0], [-17.643, 2.772, 0.0], [-13.722, 2.772, 0.0], [-9.802, 2.772, 0.0], [-7.841, 4.158, 0.0], [-3.921, 4.158, 0.0], [0.0, 4.158, 0.0], [-15.682, 4.158, 0.0], [-11.762, 4.158, 0.0], [-3.921, 0.0, 1.96], [0.0, 0.0, 1.96], [-15.682, 0.0, 1.96], [-11.762, 0.0, 1.96], [-7.841, 0.0, 1.96], [-5.881, 1.386, 1.96], [-1.96, 1.386, 1.96], [-17.643, 1.386, 1.96], [-13.722, 1.386, 1.96], [-9.802, 1.386, 1.96], [-1.96, 2.772, 3.921], [-17.643, 2.772, 3.921], [-13.722, 2.772, 3.921], [-9.802, 2.772, 3.921], [-5.881, 2.772, 3.921], [-3.921, 4.158, 3.921], [0.0, 4.158, 3.921], [-15.682, 4.158, 3.921], [-11.762, 4.158, 3.921], [-7.841, 4.158, 3.921], [-0.013, -0.146, 5.97], [-15.682, 0.005, 5.815], [-11.766, 0.059, 5.912], [-7.884, 0.025, 5.844], [-3.903, 0.037, 5.828], [-1.937, 1.396, 6.028], [-17.667, 1.273, 5.783], [-13.741, 1.446, 5.892], [-9.815, 1.466, 5.961], [-5.884, 1.356, 5.87], [-7.773, 4.24, 7.804], [-15.838, 4.237, 7.782], [-3.886, 4.203, 7.771], [-13.77, 3.022, 7.752], [0.098, 3.788, 7.877], [-17.447, 2.434, 7.82], [-11.741, 4.274, 7.932], [-9.801, 2.76, 8.073], [-5.891, 2.821, 7.83], [-2.052, 2.702, 8.168], [-6.521, 0.746, 8.764], [-16.612, 0.64, 9.167], [-14.278, 1.409, 9.355], [-4.323, 0.332, 9.583], [-18.65, 5.154, 9.599], [-12.224, 0.352, 9.936], [-9.381, 4.962, 10.359], [-10.324, 2.129, 10.328], [-2.828, 1.974, 10.306], [-4.983, 3.233, 10.313], [-0.884, 0.569, 10.65], [-16.616, 2.112, 11.064], [-6.642, 0.554, 11.2], [-18.302, 3.807, 11.598], [-2.098, 4.152, 11.529], [-8.436, 2.258, 11.835], [-14.257, 1.896, 11.891], [-12.044, 2.808, 11.93], [-4.263, 5.513, 12.019], [-6.701, 3.77, 12.061], [-16.414, 5.528, 12.367], [-12.285, 5.147, 12.357], [-0.583, 2.213, 12.534], [-14.392, 4.093, 12.576], [-18.598, 0.562, 13.141], [-10.316, 1.797, 13.259], [-9.776, 4.886, 13.398], [-2.585, 1.059, 13.466], [-4.835, 3.531, 13.589], [-0.89, 4.825, 13.679], [-14.611, 0.682, 13.849], [-11.567, 3.092, 14.963], [-6.971, 0.798, 14.457], [-16.946, 3.171, 14.64], [-13.531, 4.429, 14.914], [-3.544, 4.988, 15.003], [-3.795, 2.096, 15.219], [-9.198, 3.493, 15.3], [-18.578, 0.377, 15.409], [-13.457, 1.677, 15.626], [-15.883, 0.404, 15.766], [-6.248, 3.529, 15.591], [-1.095, 3.298, 16.413], [-10.752, 0.471, 16.594], [-15.189, 3.3, 17.076], [-5.416, 0.618, 16.927], [-17.48, 4.661, 17.524], [-7.739, 2.003, 17.26], [-2.803, 0.62, 17.322], [-12.526, 3.462, 17.363], [-17.484, 1.885, 17.402], [-7.791, 4.819, 17.296], [-0.172, 0.508, 17.774], [-9.953, 3.324, 17.87], [-4.725, 3.366, 18.34], [-14.515, 0.527, 18.52], [-19.092, 3.26, 19.09], [-9.26, 0.627, 19.143], [-1.793, 4.663, 19.364], [-11.58, 1.986, 19.496], [-6.632, 0.602, 19.37], [-16.48, 3.209, 19.581], [-1.737, 1.893, 19.482], [-11.537, 4.745, 19.549], [-4.038, 0.57, 19.733], [-13.849, 3.34, 19.816], [-8.355, 3.389, 20.313], [-18.219, 0.527, 20.493], [-3.312, 3.348, 21.16], [-13.062, 0.57, 21.291], [-5.558, 4.751, 21.573], [-15.297, 1.971, 21.771], [-10.475, 0.746, 21.596], [-0.66, 3.36, 21.473], [-5.535, 1.951, 21.579], [-15.36, 4.621, 21.66], [-7.867, 0.521, 21.853], [-17.651, 3.222, 22.117]]}}, {"contact_face": "(0001)", "contact_strains_percent": [4.3, 2.2], "area_angstrom2": 108.7, "formula": "Ge64La16Pt69Si64", "electron_barrier_eV": 0.79, "hole_barrier_eV": 0.25, "interface_energy_J_per_m2": -0.23, "k_mesh": [6, 2, 1], "largest_force_eV_per_angstrom": 0.063, "relaxation_settled": true, "thickest_mixed_layer_angstrom": 3.6, "contact_atoms": 85, "contact_atoms_over_3.6_angstrom_from_the_semiconductors": 45, "structure_from_the_learned_potential": {"lattice_angstrom": [[0.0, 5.545, 0.0], [-19.603, 0.0, 0.0], [4.631, 1.025, 39.76]], "species": ["Pt", "Pt", "Pt", "Pt", "Pt", "Pt", "Pt", "Pt", "Pt", "Pt", "Pt", "Pt", "La", "La", "La", "La", "Si", "Si", "Pt", "Pt", "Pt", "Pt", "Pt", "Pt", "Pt", "Si", "Si", "Ge", "Si", "Pt", "Ge", "Ge", "Ge", "Ge", "Si", "Pt", "Si", "Ge", "Ge", "Ge", "Ge", "Si", "Si", "Ge", "Si", "Si", "Ge", "Si", "Ge", "Si", "Ge", "Si", "Ge", "Ge", "Si", "Si", "Si", "Si", "Si", "Ge", "Ge", "Ge", "Ge", "Ge", "Si", "Si", "Si", "Si", "Si", "Ge", "Ge", "Ge", "Ge", "Ge", "Si", "Si", "Si", "Si", "Si", "Ge", "Ge", "Ge", "Ge", "Ge", "Si", "Si", "Si", "Si", "Si", "Ge", "Ge", "Ge", "Ge", "Ge", "Si", "Si", "Si", "Si", "Si", "Ge", "Ge", "Ge", "Ge", "Ge", "Si", "Si", "Si", "Si", "Si", "Ge", "Ge", "Ge", "Ge", "Ge", "Si", "Si", "Si", "Si", "Si", "Ge", "Ge", "Ge", "Ge", "Ge", "Ge", "Si", "Ge", "Si", "Si", "Ge", "Ge", "Si", "Si", "Ge", "Si", "Ge", "Ge", "Si", "Ge", "Si", "Ge", "Si", "Ge", "Si", "Si", "Pt", "Ge", "Pt", "Ge", "Si", "Pt", "Pt", "Pt", "Pt", "Pt", "Pt", "La", "Ge", "Ge", "La", "Si", "Si", "La", "Si", "La", "Pt", "Pt", "Pt", "Pt", "Pt", "Pt", "Pt", "Pt", "Pt", "Pt", "Pt", "Pt", "La", "La", "La", "La", "Pt", "Pt", "Pt", "Pt", "Pt", "Pt", "Pt", "Pt", "Pt", "Pt", "Pt", "Pt", "Pt", "Pt", "Pt", "Pt", "Pt", "Pt", "Pt", "Pt", "La", "La", "La", "La", "Pt", "Pt", "Pt", "Pt", "Pt", "Pt", "Pt", "Pt"], "cartesian_positions_angstrom": [[-0.412, 3.797, -15.86], [-15.251, 3.789, -15.794], [-5.383, 1.028, -15.692], [-7.9, 5.131, -15.654], [-2.871, 2.553, -15.675], [-5.41, 3.784, -15.659], [-12.78, 2.485, -15.564], [-17.644, 5.122, -15.666], [-10.353, 3.805, -15.527], [-10.313, 1.044, -15.532], [-0.508, 1.072, -15.423], [-15.172, 1.068, -15.378], [-2.998, 5.334, -14.004], [-12.698, 5.316, -13.955], [-7.872, 2.311, -13.931], [-17.646, 2.268, -13.904], [-19.303, 5.039, -13.839], [-15.992, 5.022, -13.813], [-6.329, 5.171, -13.474], [-4.478, 2.405, -13.467], [-9.433, 5.134, -13.261], [-1.027, 3.03, -13.378], [-14.579, 3.025, -13.295], [-11.332, 2.448, -13.175], [-17.664, 5.239, -12.093], [-5.355, 1.041, -11.872], [-10.686, 0.74, -11.675], [-2.682, 2.698, -11.654], [-13.037, 2.966, -11.536], [-4.476, 4.353, -11.593], [-7.551, 4.339, -11.568], [-10.08, 3.587, -11.375], [-15.988, 3.394, -11.257], [-19.362, 3.453, -11.247], [-12.131, 4.898, -10.281], [-17.715, 1.759, -10.257], [-19.434, 0.073, -9.971], [-15.86, 0.067, -9.952], [-13.655, 1.275, -9.896], [-9.493, 1.611, -9.808], [-1.967, 1.257, -9.77], [-3.889, 5.424, -9.64], [-7.692, 0.081, -9.588], [-5.738, 1.398, -9.54], [-17.656, 2.724, -8.09], [-13.777, 2.696, -7.908], [-11.83, 4.122, -7.952], [-1.846, 2.761, -7.873], [-19.518, 4.236, -7.911], [-9.856, 2.784, -7.794], [-15.734, 4.158, -7.883], [-5.863, 2.875, -7.726], [-7.879, 4.172, -7.725], [-3.829, 4.1, -7.702], [-11.807, -0.03, -5.949], [-7.854, 0.034, -5.825], [-3.865, 0.031, -5.843], [0.049, -0.006, -5.898], [-15.712, -0.015, -5.908], [-13.754, 1.378, -5.892], [-9.844, 1.367, -5.866], [-5.864, 1.377, -5.857], [-1.888, 1.4, -5.882], [-17.635, 1.436, -5.974], [-9.802, 2.772, -3.921], [-5.881, 2.772, -3.921], [-1.96, 2.772, -3.921], [-17.643, 2.772, -3.921], [-13.722, 2.772, -3.921], [-11.762, 4.158, -3.921], [-7.841, 4.158, -3.921], [-3.921, 4.158, -3.921], [0.0, 4.158, -3.921], [-15.682, 4.158, -3.921], [-7.841, 0.0, -1.96], [-3.921, 0.0, -1.96], [0.0, 0.0, -1.96], [-15.682, 0.0, -1.96], [-11.762, 0.0, -1.96], [-9.802, 1.386, -1.96], [-5.881, 1.386, -1.96], [-1.96, 1.386, -1.96], [-17.643, 1.386, -1.96], [-13.722, 1.386, -1.96], [-5.881, 2.772, 0.0], [-1.96, 2.772, 0.0], [-17.643, 2.772, 0.0], [-13.722, 2.772, 0.0], [-9.802, 2.772, 0.0], [-7.841, 4.158, 0.0], [-3.921, 4.158, 0.0], [0.0, 4.158, 0.0], [-15.682, 4.158, 0.0], [-11.762, 4.158, 0.0], [-3.921, 0.0, 1.96], [0.0, 0.0, 1.96], [-15.682, 0.0, 1.96], [-11.762, 0.0, 1.96], [-7.841, 0.0, 1.96], [-5.881, 1.386, 1.96], [-1.96, 1.386, 1.96], [-17.643, 1.386, 1.96], [-13.722, 1.386, 1.96], [-9.802, 1.386, 1.96], [-1.96, 2.772, 3.921], [-17.643, 2.772, 3.921], [-13.722, 2.772, 3.921], [-9.802, 2.772, 3.921], [-5.881, 2.772, 3.921], [-3.921, 4.158, 3.921], [0.0, 4.158, 3.921], [-15.682, 4.158, 3.921], [-11.762, 4.158, 3.921], [-7.841, 4.158, 3.921], [0.001, 0.002, 5.9], [-15.682, -0.052, 5.946], [-11.797, 0.023, 5.831], [-7.845, 0.012, 5.842], [-3.92, 0.037, 5.884], [-1.943, 1.414, 5.954], [-17.62, 1.347, 5.849], [-13.773, 1.394, 5.926], [-9.809, 1.369, 5.848], [-5.888, 1.383, 5.881], [-11.812, 4.046, 7.653], [-17.616, 2.729, 7.785], [-7.815, 4.149, 7.75], [-9.779, 2.762, 7.784], [-5.853, 2.759, 7.844], [-19.521, 4.165, 7.848], [-3.908, 4.185, 7.828], [-1.934, 2.834, 7.948], [-13.781, 2.749, 7.944], [-15.713, 4.201, 8.001], [-11.902, -0.016, 9.449], [-6.406, 1.649, 9.951], [-9.903, 1.255, 9.645], [-7.924, 5.348, 9.809], [-17.788, 1.678, 9.922], [-18.965, 5.069, 10.047], [-13.467, 1.707, 10.14], [-16.231, 5.217, 10.244], [-2.488, 2.489, 10.328], [-3.993, 4.455, 10.222], [-1.286, 4.485, 11.268], [-15.574, 1.599, 11.487], [-8.012, 3.383, 11.26], [-17.543, 3.653, 11.428], [-11.486, 4.548, 11.508], [-11.142, 2.104, 11.521], [-3.131, 0.537, 11.726], [-5.644, 2.21, 12.222], [-5.917, 5.023, 11.561], [-9.749, 3.513, 13.032], [-0.103, 3.837, 13.205], [-11.552, 0.642, 13.262], [-17.947, 0.67, 13.475], [-14.403, 0.627, 13.388], [-1.452, 0.574, 13.553], [-8.411, 0.803, 13.544], [-4.79, 0.516, 13.608], [-16.348, 3.308, 13.461], [-3.11, 3.343, 13.722], [-6.541, 3.795, 13.653], [-12.958, 3.358, 13.906], [-15.476, 4.768, 15.119], [-15.502, 1.975, 15.326], [-3.192, 0.668, 15.458], [-8.166, 3.536, 15.305], [-0.715, 2.055, 15.371], [-17.938, 3.368, 15.31], [-5.674, 2.08, 15.246], [-5.583, 4.844, 15.506], [-10.544, 2.057, 15.454], [-10.608, 4.805, 15.436], [-13.023, 0.69, 15.547], [-0.823, 4.786, 15.611], [-12.998, 3.372, 17.809], [-8.108, 0.676, 17.698], [-3.23, 3.551, 17.77], [-17.928, 0.67, 17.663], [-14.728, 0.515, 17.56], [-9.688, 3.484, 17.608], [-4.883, 0.849, 17.633], [0.094, 3.355, 17.633], [-11.343, 0.615, 17.638], [-6.532, 3.383, 17.598], [-1.579, 0.764, 17.666], [-16.278, 3.548, 17.513], [-10.554, 4.825, 19.836], [-5.694, 2.081, 19.842], [-0.761, 4.824, 19.777], [-15.466, 2.063, 19.635], [-15.47, 4.822, 19.796], [-10.549, 2.073, 19.731], [-5.679, 4.84, 19.768], [-0.774, 2.063, 19.836], [-13.023, 0.665, 19.759], [-8.103, 3.461, 19.805], [-3.253, 0.661, 19.8], [-17.888, 3.431, 19.747], [-13.002, 3.585, 21.797], [-8.11, 0.624, 21.798], [-3.224, 3.422, 21.814], [-17.949, 0.617, 21.749], [-14.698, 0.867, 21.89], [-9.716, 3.302, 21.972], [-4.914, 0.642, 21.99], [0.128, 3.449, 21.937], [-11.346, 0.84, 21.933], [-6.491, 3.455, 22.014], [-1.638, 0.644, 21.945], [-16.251, 3.275, 21.906]]}, "structure_relaxed_in_r2scan": {"lattice_angstrom": [[0.0, 5.545, 0.0], [-19.603, 0.0, 0.0], [4.625, 1.012, 39.666]], "species": ["Pt", "Pt", "Pt", "Pt", "Pt", "Pt", "Pt", "Pt", "Pt", "Pt", "Pt", "Pt", "La", "La", "La", "La", "Si", "Si", "Pt", "Pt", "Pt", "Pt", "Pt", "Pt", "Pt", "Si", "Si", "Ge", "Si", "Pt", "Ge", "Ge", "Ge", "Ge", "Si", "Pt", "Si", "Ge", "Ge", "Ge", "Ge", "Si", "Si", "Ge", "Si", "Si", "Ge", "Si", "Ge", "Si", "Ge", "Si", "Ge", "Ge", "Si", "Si", "Si", "Si", "Si", "Ge", "Ge", "Ge", "Ge", "Ge", "Si", "Si", "Si", "Si", "Si", "Ge", "Ge", "Ge", "Ge", "Ge", "Si", "Si", "Si", "Si", "Si", "Ge", "Ge", "Ge", "Ge", "Ge", "Si", "Si", "Si", "Si", "Si", "Ge", "Ge", "Ge", "Ge", "Ge", "Si", "Si", "Si", "Si", "Si", "Ge", "Ge", "Ge", "Ge", "Ge", "Si", "Si", "Si", "Si", "Si", "Ge", "Ge", "Ge", "Ge", "Ge", "Si", "Si", "Si", "Si", "Si", "Ge", "Ge", "Ge", "Ge", "Ge", "Ge", "Si", "Ge", "Si", "Si", "Ge", "Ge", "Si", "Si", "Ge", "Si", "Ge", "Ge", "Si", "Ge", "Si", "Ge", "Si", "Ge", "Si", "Si", "Pt", "Ge", "Pt", "Ge", "Si", "Pt", "Pt", "Pt", "Pt", "Pt", "Pt", "La", "Ge", "Ge", "La", "Si", "Si", "La", "Si", "La", "Pt", "Pt", "Pt", "Pt", "Pt", "Pt", "Pt", "Pt", "Pt", "Pt", "Pt", "Pt", "La", "La", "La", "La", "Pt", "Pt", "Pt", "Pt", "Pt", "Pt", "Pt", "Pt", "Pt", "Pt", "Pt", "Pt", "Pt", "Pt", "Pt", "Pt", "Pt", "Pt", "Pt", "Pt", "La", "La", "La", "La", "Pt", "Pt", "Pt", "Pt", "Pt", "Pt", "Pt", "Pt"], "cartesian_positions_angstrom": [[-0.435, 3.846, -15.825], [-15.256, 3.819, -15.764], [-5.386, 1.051, -15.682], [-7.885, 5.129, -15.643], [-2.877, 2.552, -15.691], [-5.409, 3.799, -15.635], [-12.788, 2.499, -15.537], [-17.656, 5.184, -15.699], [-10.345, 3.807, -15.55], [-10.319, 1.044, -15.51], [-0.508, 1.132, -15.411], [-15.172, 1.119, -15.379], [-3.031, 5.334, -14.026], [-12.679, 5.326, -13.975], [-7.893, 2.318, -13.988], [-17.641, 2.308, -13.961], [-19.338, 5.096, -13.848], [-15.974, 5.072, -13.835], [-6.327, 5.199, -13.446], [-4.443, 2.401, -13.457], [-9.441, 5.13, -13.278], [-1.008, 3.06, -13.338], [-14.593, 3.061, -13.258], [-11.336, 2.469, -13.172], [-17.676, 5.294, -12.154], [-5.363, 1.07, -11.851], [-10.692, 0.735, -11.662], [-2.655, 2.716, -11.608], [-13.048, 2.976, -11.493], [-4.448, 4.363, -11.589], [-7.573, 4.286, -11.59], [-10.107, 3.595, -11.336], [-16.092, 3.446, -11.257], [-19.291, 3.468, -11.22], [-12.171, 4.9, -10.242], [-17.729, 1.734, -10.249], [-19.434, 0.069, -9.925], [-15.863, 0.088, -9.92], [-13.651, 1.283, -9.862], [-9.469, 1.607, -9.808], [-1.953, 1.26, -9.741], [-3.876, 5.44, -9.626], [-7.699, 0.041, -9.599], [-5.752, 1.364, -9.524], [-17.661, 2.728, -8.078], [-13.767, 2.693, -7.87], [-11.833, 4.119, -7.924], [-1.86, 2.754, -7.836], [-19.536, 4.23, -7.887], [-9.865, 2.77, -7.78], [-15.725, 4.148, -7.878], [-5.883, 2.86, -7.72], [-7.897, 4.153, -7.722], [-3.844, 4.081, -7.713], [-11.808, -0.024, -5.932], [-7.859, 0.028, -5.826], [-3.873, 0.021, -5.85], [0.047, -0.001, -5.88], [-15.712, -0.013, -5.899], [-13.758, 1.373, -5.874], [-9.846, 1.361, -5.855], [-5.871, 1.365, -5.855], [-1.898, 1.386, -5.866], [-17.637, 1.438, -5.978], [-9.802, 2.772, -3.921], [-5.881, 2.772, -3.921], [-1.96, 2.772, -3.921], [-17.643, 2.772, -3.921], [-13.722, 2.772, -3.921], [-11.762, 4.158, -3.921], [-7.841, 4.158, -3.921], [-3.921, 4.158, -3.921], [0.0, 4.158, -3.921], [-15.682, 4.158, -3.921], [-7.841, 0.0, -1.96], [-3.921, 0.0, -1.96], [0.0, 0.0, -1.96], [-15.682, 0.0, -1.96], [-11.762, 0.0, -1.96], [-9.802, 1.386, -1.96], [-5.881, 1.386, -1.96], [-1.96, 1.386, -1.96], [-17.643, 1.386, -1.96], [-13.722, 1.386, -1.96], [-5.881, 2.772, 0.0], [-1.96, 2.772, 0.0], [-17.643, 2.772, 0.0], [-13.722, 2.772, 0.0], [-9.802, 2.772, 0.0], [-7.841, 4.158, 0.0], [-3.921, 4.158, 0.0], [0.0, 4.158, 0.0], [-15.682, 4.158, 0.0], [-11.762, 4.158, 0.0], [-3.921, 0.0, 1.96], [0.0, 0.0, 1.96], [-15.682, 0.0, 1.96], [-11.762, 0.0, 1.96], [-7.841, 0.0, 1.96], [-5.881, 1.386, 1.96], [-1.96, 1.386, 1.96], [-17.643, 1.386, 1.96], [-13.722, 1.386, 1.96], [-9.802, 1.386, 1.96], [-1.96, 2.772, 3.921], [-17.643, 2.772, 3.921], [-13.722, 2.772, 3.921], [-9.802, 2.772, 3.921], [-5.881, 2.772, 3.921], [-3.921, 4.158, 3.921], [0.0, 4.158, 3.921], [-15.682, 4.158, 3.921], [-11.762, 4.158, 3.921], [-7.841, 4.158, 3.921], [0.004, -0.001, 5.898], [-15.681, -0.053, 5.934], [-11.784, 0.015, 5.831], [-7.839, 0.024, 5.833], [-3.907, 0.047, 5.865], [-1.934, 1.422, 5.953], [-17.618, 1.344, 5.848], [-13.766, 1.38, 5.912], [-9.804, 1.368, 5.846], [-5.879, 1.388, 5.879], [-11.791, 4.041, 7.662], [-17.61, 2.727, 7.77], [-7.817, 4.168, 7.745], [-9.763, 2.758, 7.779], [-5.834, 2.821, 7.802], [-19.514, 4.147, 7.841], [-3.878, 4.237, 7.833], [-1.936, 2.811, 7.962], [-13.76, 2.736, 7.924], [-15.7, 4.185, 7.992], [-11.854, 0.003, 9.441], [-6.453, 1.8, 9.927], [-9.832, 1.278, 9.675], [-7.804, 5.381, 9.811], [-17.825, 1.681, 9.92], [-18.98, 5.05, 10.05], [-13.407, 1.747, 10.151], [-16.293, 5.225, 10.205], [-2.571, 2.458, 10.34], [-4.005, 4.473, 10.219], [-1.336, 4.467, 11.242], [-15.568, 1.603, 11.404], [-8.041, 3.417, 11.258], [-17.51, 3.651, 11.447], [-11.494, 4.581, 11.515], [-11.164, 2.138, 11.484], [-3.167, 0.506, 11.788], [-5.679, 2.167, 12.218], [-5.915, 4.966, 11.667], [-9.774, 3.528, 13.058], [-0.118, 3.855, 13.195], [-11.556, 0.697, 13.263], [-17.928, 0.688, 13.458], [-14.435, 0.661, 13.352], [-1.42, 0.54, 13.542], [-8.436, 0.795, 13.569], [-4.824, 0.489, 13.635], [-16.388, 3.393, 13.508], [-3.096, 3.292, 13.739], [-6.544, 3.757, 13.684], [-12.946, 3.4, 13.949], [-15.509, 4.85, 15.125], [-15.51, 2.038, 15.298], [-3.196, 0.619, 15.472], [-8.183, 3.564, 15.328], [-0.707, 2.045, 15.334], [-17.988, 3.413, 15.347], [-5.676, 2.08, 15.234], [-5.604, 4.837, 15.544], [-10.556, 2.08, 15.452], [-10.618, 4.833, 15.437], [-13.022, 0.714, 15.557], [-0.829, 4.771, 15.646], [-12.998, 3.394, 17.803], [-8.102, 0.628, 17.705], [-3.224, 3.554, 17.76], [-17.922, 0.643, 17.639], [-14.724, 0.567, 17.551], [-9.713, 3.471, 17.592], [-4.869, 0.846, 17.638], [0.08, 3.31, 17.632], [-11.332, 0.633, 17.625], [-6.519, 3.328, 17.598], [-1.58, 0.77, 17.66], [-16.274, 3.55, 17.504], [-10.552, 4.823, 19.788], [-5.695, 2.077, 19.821], [-0.78, 4.821, 19.734], [-15.5, 2.059, 19.602], [-15.457, 4.82, 19.739], [-10.555, 2.073, 19.701], [-5.696, 4.833, 19.739], [-0.765, 2.06, 19.822], [-13.024, 0.705, 19.709], [-8.121, 3.436, 19.756], [-3.253, 0.682, 19.779], [-17.898, 3.464, 19.713], [-12.991, 3.552, 21.713], [-8.111, 0.594, 21.706], [-3.237, 3.451, 21.729], [-17.965, 0.62, 21.654], [-14.725, 0.829, 21.803], [-9.714, 3.308, 21.905], [-4.91, 0.659, 21.932], [0.113, 3.458, 21.876], [-11.358, 0.787, 21.847], [-6.531, 3.424, 21.955], [-1.642, 0.653, 21.89], [-16.232, 3.298, 21.831]]}}], "notes_on_the_results": {"notes": ["in all of its cells the two crystals have mixed, so the interface isn't abrupt: the barrier there is that of the mixed layer found, and not of the contact's own crystal and face, and the interface energy includes the heat of that reaction, as far as this thin cell and short search let it go", "the search could add or remove atoms at the chemical potentials given, as if from a reservoir, and the interface energy includes what that gained; had the two crystals been their only source, with pure elements left over, the same cells would give 0.04 J/m², or less if those elements reacted in turn"]}, "run_times": ["structure search with the learned potential PET-MAD, 2 runs (209 to 213 atoms): 714 to 1,461 s each on 16 vCPUs (AMD EPYC, Intel Xeon).", "r²SCAN relaxation in our DFT code, 2 runs (209 to 213 atoms): 290 to 595 s each on 60 vCPUs (AMD EPYC, Intel Xeon).", "r²SCAN single point in our DFT code (209 atoms): 541 s on 60 vCPUs (AMD EPYC).", "r²SCAN single point in our DFT code (213 atoms): 199 s on 60 vCPUs (AMD EPYC)."]}